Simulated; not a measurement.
{"property": "core-level binding energies and their shifts (XPS)", "surface": "bare bixbyite In₂O₃(111)", "species": "H2S (hydrogen sulfide), after a reaction on the surface. It is split into SH (bonded to the surface's In) and H (bonded to the surface's O). Within the adsorbate 1 S–H bond opened.", "structure_from": "r²SCAN+rVV10 in our DFT code relaxed it, after a search with a learned potential. That search was for the whole adsorbate and met this product on the way, so other products may lie lower, and the barrier to it wasn't calculated. In that functional it lies at -2.35 eV from the clean slab and the free adsorbate.", "series": ["Core levels of the products of the adsorption of the hydrides of Si, P, S and Cl on bare bixbyite In₂O₃(111), changing the element", "Core levels of the products of the adsorption of H2S on bare oxides, changing the oxide", "Core levels of the products of the adsorption of H2S on bixbyite In₂O₃(111), changing how the surface is ended"], "slab": "The slab was cut from the bulk crystal, with 3 trilayers, of which the lowest is held. Its back is bare and relaxed. Here its cell has 72 O, 48 In, S and 2 H in all, on 1.78 nm², which makes 0.56 of the added species per nm².", "definition": "A binding energy is the energy that takes one electron out of that atom's core shell, with the other electrons relaxed and the nuclei held, as in the main line of an X-ray photoelectron spectrum (XPS). It counts from the clean face's vacuum level, with the substrate's own lines held where they are on the clean face, as spectra are aligned in practice. A measured spectrum counts from the sample's Fermi level, and so lies several eV lower, so it's the distances between the lines here, the substrate's included, that compare with one. A shift is this line less the other, so that a positive one is a higher binding energy. Its initial-state part is the change in the depth of the shell's Kohn–Sham level without a hole, and its final-state part is the rest, which is negative where the hole is better screened. Satellites, multiplets and vibrations are left out.", "method": "Plane-wave PAW DFT in VASP 6.6.1, in r²SCAN, HSE06 and PBEsol, all on that one structure, with a cutoff of 450 eV, real-space projectors, Gaussian smearing of 0.05 eV, the Γ point, and the Coulomb kernel cut off across the vacuum. The PAW files are O, In_d, S_GW and H. Each energy is the difference of two self-consistent total energies, with and without the hole (ΔSCF). The hole is spherical and has no spin, and the rest of the core is frozen. The runs have no spin. The electron leaves the slab. Our own classical correction turns the thin slab, with a hole in every cell, into a thick solid with one hole. It treats the hole as a charge in a layered dielectric (after Komsa and Pasquarello, Phys. Rev. Lett. 110, 095505, 2013), whose permittivity is the slab's own answer to a field in r²SCAN. With a hole the bands' fillings are held, with few or no empty bands, so VASP's warnings of too few bands and of their order are expected. The energy is minimised until a step gains under 3 meV, or for at most 16 steps (twice, if those still gain over 30), in PBEsol from the ground state's orbitals, and then in each other functional from the last one's. That aims at the state which grows out of the ground state, though where the hole pulls an empty level down, electrons can drift into it. Charges are Bader's, from critic2, and count the hole's own. They're only a rough guide to a shift, since a hole makes its atom's basin swell, and the border between two atoms of one element moves easily. So a species' gain of Bader electrons overstates what the hole draws from the slab, most of all where its atom is bonded to the surface. A bond here is a distance within about 0.4 Å of the sum of two covalent radii.", "scale": "The calculation gives only differences, so each functional is made to match one measured line of each element, which no shift depends on: S 2p3/2 at 170.2 eV in H2S gas (as given by Jolly, 1980); In 3d5/2 at 443.9 eV from the Fermi level in indium (as given by the X-Ray Data Booklet), with HSE06 made to match r²SCAN on InMe3 gas instead; O 1s at 539.9 eV in H2O gas (as given by Ozaki et al., 2016). ", "known_errors": "Our lab check was on OH, water and small molecules on oxides, half of them on TiO₂. r²SCAN missed 14 measured shifts between two lines of one element in one sample by 0.30 eV on average, or 11% of their mean size (HSE06 by 0.31 eV and PBEsol by 0.29 eV), and by 1.1 at most, and had the right sign in 14 of the 14 of 0.2 eV or more. It missed 4 distances between lines of unlike elements by 0.34 eV on average, or 0.16% (HSE06 by 0.26 eV and PBEsol by 0.53 eV), and by 0.5 at most. That met our own marks. It had no case like this one, with such a species on this sort of substrate, so these values' errors may be larger. The scale of In is set in a metallic crystal, and carries over to other materials less well. On such scales r²SCAN's binding energies of gases were off from measurements by -0.1 to +0.1 eV for Sn, -1.2 to -0.3 eV for Ti, -1.1 to -0.3 eV for Cr, +0.3 to +0.4 eV for Fe and +0.2 to +0.9 eV for Co (at most 0.3%), and no other element was tested. A distance between such a line and another element's has that error too, and shifts between like compounds should be surer. On the molecules by which we chose the PAW files, r²SCAN's shifts differed on average from those of all-electron PySCF, whose whole core relaxes, by 0.29 eV for S (6%; 6 molecules; 0.05 eV in the final-state part alone), 0.04 eV for In (2%; 3 molecules; 0.08 eV in the final-state part alone) and 0.03 eV for O (2%; 8 molecules; 0.05 eV in the final-state part alone). In tests on a few insulators and semiconductors, a line moved by 0.03 eV on average and 0.16 at most with the holes twice as far apart, at the same coverage (21 holes, in PBEsol); by 0.03 eV on average and 0.10 at most with a thicker slab (9 holes, in PBEsol); by 0.01 eV on average and 0.08 at most with a finer k-mesh (15 holes, in PBEsol); by 0.03 eV on average and 0.13 at most with a cutoff of 600 eV and exact projectors (9 holes, in r²SCAN). Between our thin slabs of one compound, the distance of the substrate's own lines from each other varies by up to about 0.4 eV (0.7 in SrTiO₃). No shift of a surface species from a free molecule was checked against measurements, and such a one also has the error of the face's vacuum level. The lines are for this coverage, and include the field of the species in the other cells. In three PBEsol tests outside metals, a quarter of the coverage moved a line by 0.14 to 0.37 eV, or 14 to 27% of the species' change to the vacuum level. A line also depends on its structure: bonds 0.02 Å shorter moved one molecule's Hf 4f by 0.22 eV.", "substrate": {"about": "Its own lines are of a hole on one atom near the clean slab's middle, which is only 4 Å under its outermost atoms, moved by their initial-state shifts to the mean of that element's atoms there.", "binding_energy_eV": {"In 3d5/2": {"r²SCAN": 449.37, "HSE06": 449.38, "PBEsol": 449.3}, "O 1s": {"r²SCAN": 534.94, "HSE06": 534.9, "PBEsol": 535.11}}, "standard_deviation_of_those_atoms'_levels_in_r²SCAN_eV": {"In": 0.1, "O": 0.14}, "electronic_permittivity_in_the_slab's_middle_in_r²SCAN": 4.5, "change_of_the_vacuum_level_from_the_clean_face's_in_r²SCAN_eV": -0.18}, "lines": [{"line": "S 2p3/2", "atom": "S1", "which_is": "S in SH, bonded to H, and to 2 In of the surface", "atoms_like_it_with_itself": 1, "bond_lengths_ang": {"H": [1.34], "surface In": [2.68, 2.72]}, "height_over_the_clean_face's_outermost_heavy_atom_ang": 1.0, "binding_energy_eV": {"r²SCAN": 167.36, "HSE06": 167.35, "PBEsol": 167.42}, "shifts": [{"from": "free H2S's S bonded to 2 H", "eV": {"r²SCAN": -2.84, "HSE06": -2.85, "PBEsol": -2.78}, "initial-state_part_in_r²SCAN_eV": -0.11, "final-state_part_in_r²SCAN_eV": -2.73}], "in_r²SCAN": {"bader_charge_without_and_with_the_hole_e": [-0.52, -0.31], "species'_gain_of_bader_electrons_with_the_hole": 0.39, "correction_for_the_hole's_images_already_included_eV": 1.81}}, {"line": "In 3d5/2", "atom": "In2", "which_is": "surface In bonded to 5 O, and to S of the species", "atoms_like_it_with_itself": 2, "bond_lengths_ang": {"O": [2.13, 2.16, 2.17, 2.2, 2.32], "species S": [2.68]}, "height_over_the_clean_face's_outermost_heavy_atom_ang": -0.8, "binding_energy_eV": {"r²SCAN": 449.48, "HSE06": 449.49, "PBEsol": 449.43}, "shifts": [{"from": "the substrate's own line", "eV": {"r²SCAN": 0.12, "HSE06": 0.1, "PBEsol": 0.13}, "initial-state_part_in_r²SCAN_eV": 0.04, "final-state_part_in_r²SCAN_eV": 0.08}], "in_r²SCAN": {"bader_charge_without_and_with_the_hole_e": [1.86, 2.26], "correction_for_the_hole's_images_already_included_eV": 1.67}}, {"line": "O 1s", "atom": "O3", "which_is": "surface O bonded to H and 3 In", "atoms_like_it_with_itself": 1, "bond_lengths_ang": {"H": [0.96], "In": [2.28, 2.31, 2.32]}, "height_over_the_clean_face's_outermost_heavy_atom_ang": 0.1, "binding_energy_eV": {"r²SCAN": 537.03, "HSE06": 536.96, "PBEsol": 537.04}, "shifts": [{"from": "the substrate's own line", "eV": {"r²SCAN": 2.09, "HSE06": 2.06, "PBEsol": 1.94}, "initial-state_part_in_r²SCAN_eV": 0.95, "final-state_part_in_r²SCAN_eV": 1.14}], "in_r²SCAN": {"bader_charge_without_and_with_the_hole_e": [-1.32, -0.85], "correction_for_the_hole's_images_already_included_eV": 1.74}}], "agreement_of_the_functionals": {"shifts_whose_sign_they_agree_on": 3, "shifts_whose_sign_they_disagree_on": 0, "their_mean_span": "0.08 eV, or 5% of the shifts' mean size"}, "clean_face's_top_atoms'_binding_energies_in_r²SCAN_eV": ["O bonded to 3 In, 0.0 Å deep: 534.11", "In bonded to 6 O, 0.8 Å deep: 448.85", "In bonded to 6 O, 1.1 Å deep: 449.18", "In bonded to 5 O, 0.9 Å deep: 449.55", "O bonded to 4 In, 1.8 Å deep: 534.76", "O bonded to 3 In, 0.4 Å deep: 534.51", "O bonded to 3 In, 0.5 Å deep: 534.94"], "structure": {"about": "In Å, with z along the outward normal. The atoms with lines are numbered, and the rest of the species and the slab's nearest atoms follow.", "cell_ang": [[14.324, 0.0, 0.0], [-7.162, 12.405, 0.0], [0.0, 0.0, 20.0]], "atoms": ["S1 0.00 0.00 0.00", "In2 -0.26 -1.99 -1.79", "O3 -2.17 -2.90 -0.85", "H 0.99 -0.58 0.70", "H -2.28 -2.87 0.11", "O 1.17 -0.74 -2.76", "O 1.56 -3.04 -1.28", "O -1.85 -0.91 -2.78", "O -0.55 -3.84 -2.93", "In -2.14 -4.94 -1.87", "In -3.76 -1.86 -2.17", "In 1.44 1.25 -1.93", "O -3.71 -3.88 -3.04", "O -0.66 2.09 -2.43", "In 3.05 -1.69 -1.88", "In 1.18 -5.01 -2.03", "O 3.39 0.37 -1.44", "O -3.90 -5.82 -1.01", "O -5.57 -2.63 -1.34", "O -0.46 -5.93 -0.98", "In -2.50 1.16 -2.30"]}, "run_times": ["the ground state of a slab in VASP, in PBEsol and then r²SCAN and then HSE06, with its answer to a field (123 atoms): 2,626 s on 16 vCPUs (Intel Xeon).", "a core hole of a slab in VASP, in PBEsol and then r²SCAN and then HSE06, 3 runs (123 atoms): 2,135 to 3,091 s each on 16 vCPUs (AMD EPYC)."]}